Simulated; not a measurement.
{"formula": "Zr2N2Se", "space_group": "P6_3/mmc", "property": "surface energy and band edges", "of": {"face": "(0 0 0 1)", "termination": "half a plane of Se, with Zr at 2.01 Å beneath it as cut"}, "method": {"name": "r²SCAN on a slab, with HSE06 for the band edges that are marked so", "program": "dft", "known_error": "In our tests on ten faces, ionisation energies were on average 0.4 eV off in HSE06 and 0.8 in r²SCAN, and up to 1.1 and 1.7 too low (MgO), and seven faces' affinities 0.3 and 0.4 eV off on average, and up to 0.9 and 1.2; the surface energy is untested."}, "notes": ["The cut leaves half of one plane on each side, and a face that ends in a whole plane can have very different values.", "The cut breaks 26.0 Zr–Se (2.92 Å) bonds per nm², for the two new faces together.", "The slab is bare and stoichiometric. A learned potential (PET-OMat) chose its cut and starting positions, from which r²SCAN relaxed it, with its middle held. A reconstruction may have been missed."], "caution": "The crystal's structure or ground state is in some doubt; see the notes after the results.", "structure": {"cell": {"a": 3.653, "c": 13.259}, "sites": [["Zr", "4f", "1/3", "2/3", 0.0982], ["N", "4f", "1/3", "2/3", 0.5658], ["Se", "2b", 0, 0, 0.25]], "relaxed_in": "r²SCAN", "starting_structure": "a calculated one from the Materials Project", "slab": {"atoms": 40, "thickness_A": 26.5, "surface_cell": {"a": 3.65, "b": 6.33, "gamma": 90.0}}}, "values": {"surface_energy_J_per_m2": 1.02, "ionisation_energy_eV": 6.25, "electron_affinity_eV": 5.58, "ionisation_energy_hse06_eV": 6.58, "electron_affinity_hse06_eV": 5.42, "gap_at_face_eV": 0.67, "tensile_surface_stress_averaged_over_directions_N_per_m": 0.1, "outer_atoms_move_out_from_slab_middle_A": {"Se": -0.14}}, "ground_state": {"method": "r²SCAN", "program": "dft", "energy_above_hull_meV_per_atom": 0, "magnetic_order": "none"}, "notes_on_the_results": {"notes": ["The remaining notes are on the crystal's structure and ground state.", "Learned potentials relaxed some other structures of this formula and put them higher, and DFT didn't calculate them, so one may still be lower.", "At its size, the gap in r²SCAN is typically 20 to 40% too narrow, by our tests, and can be under half the real one."]}, "run_times": {"this_property": ["The learned potential PET-OMat, first guess at the structure, which DFT may not use (10 atoms): 12 s on 4 vCPUs (Intel Xeon).", "The learned potential PET-OMat, screening and relaxations of candidate slabs, 3 runs (at most 128 atoms): from 74 s (1 face) to 5.3 min (14 faces) on 16 vCPUs (AMD EPYC), summing to 8.2 min.", "r²SCAN relaxation in a fixed cell, 2 runs (cell with vacuum): 38 s (20 atoms, 28 k-points, 6 steps) and 2.5 min (40 atoms, 14 k-points, 7 steps) on 4 vCPUs.", "r²SCAN relaxation in a fixed cell, 5 runs (cell with vacuum): from 42 s (40 atoms, 14 k-points, 5 steps) to 77 s (60 atoms, 30 k-points, 6 steps) on 16 vCPUs (AMD EPYC), summing to 4.9 min.", "r²SCAN single point, 6 runs: from 12 s (10 atoms, 264 k-points) to 2.1 min (10 atoms, 1,380 k-points) on 4 vCPUs, summing to 5.0 min.", "r²SCAN single point, 6 runs (cell with vacuum): from 14 s (40 atoms, 24 k-points) to 85 s (60 atoms, 60 k-points) on 16 vCPUs (AMD EPYC), summing to 4.1 min.", "r²SCAN single point with band energies, 3 runs (cell with vacuum): from 66 s (40 atoms, 40 k-points, bands at 26 k-points) to 89 s (60 atoms, 60 k-points, bands at 21 k-points) on 16 vCPUs (AMD EPYC), summing to 3.9 min.", "r²SCAN single point with band energies, 2 runs (10 atoms, bands at 1 k-point): 8 s (128 k-points) and 8 s (192 k-points) on 4 vCPUs (AMD EPYC).", "HSE06 single point with band energies (10 atoms, 128 k-points, bands at 1 k-point): 23 s on 16 vCPUs (AMD EPYC).", "HSE06 single point, 3 runs (cell with vacuum): from 3.5 min (20 atoms, 15 k-points) to 78 min (40 atoms, 12 k-points) on 16 vCPUs (AMD EPYC), summing to 1.7 h.", "Together these used 34 vCPU-hours.", "These runs were for 3 cuts of its faces together."]}}